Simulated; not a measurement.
{"formula": "MgCdS2", "space_group": "I-42d", "property": "electric field gradients and quadrupole couplings", "method": {"name": "r²SCAN", "program": "dft", "known_error": "In our tests on 74 crystals, 83 quadrupole couplings of various elements lay typically 10% from the measured ones, and within 25% four times in five, though small ones can be far off."}, "notes": ["The gradients are for atoms at rest. Vzz is the tensor's principal value of largest size. A coupling is the size of eQVzz/h, for the isotope's tabulated quadrupole moment Q (Stone, IAEA, INDC(NDS)-0833, 2021).", "The remaining notes are on the crystal's structure and ground state.", "The gap in r²SCAN is typically 20 to 30% too narrow, by our tests."], "caution": "Some of these results are doubtful; see the notes after them.", "values": {"sites": {"Mg": {"Vzz_1e21_V_per_m2": -0.146, "asymmetry": 0.0, "Vzz_axis": "along c", "isotope": "25Mg", "quadrupole_coupling_size_MHz": 0.703, "highest_NQR_line_MHz": 0.211}, "Cd": {"Vzz_1e21_V_per_m2": 0.79, "asymmetry": 0.0}, "S": {"Vzz_1e21_V_per_m2": -3.43, "asymmetry": 0.8, "isotope": "33S", "quadrupole_coupling_size_MHz": 5.76, "highest_NQR_line_MHz": 3.18}}}, "structure": {"cell": {"a": 5.763, "c": 11.54}, "sites": [["Mg", "4a", 0, 0, 0], ["Cd", "4b", 0, 0, 0.5], ["S", "8d", 0.2351, 0.25, 0.125]], "relaxed_in": "r²SCAN", "starting_structure": "a calculated one from the Alexandria database"}, "ground_state": {"method": "r²SCAN", "program": "dft", "energy_above_hull_meV_per_atom": 16, "magnetic_order": "none"}, "notes_on_the_results": {"notes": ["Where the asymmetry is near 1, Vzz's sign and axis say little."]}, "run_times": {"this_property": ["r²SCAN single point with electric field gradients (8 atoms, 200 k-points): 9 s on 4 vCPUs (AMD EPYC)."]}}